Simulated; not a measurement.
{"formula": "GaGe2Sb", "space_group": "I-42d", "property": "refractive index and optical absorption", "method": {"name": "r²SCAN+rVV10 by independent particles, moved to HSE06's gap, without excitons, local fields, phonons or spin–orbit coupling", "program": "dft"}, "caution": "Some of these results are doubtful; see the notes after them.", "values": {"refractive_index_at_589_nm": null, "onset_of_direct_absorption_at_1_per_μm_eV": null}, "structure": {"cell": {"a": 5.894, "c": 11.834}, "sites": [["Ga", "4a", 0, 0, 0], ["Ge", "8d", 0.2203, 0.25, 0.125], ["Sb", "4b", 0, 0, 0.5]], "relaxed_in": "r²SCAN+rVV10", "starting_structure": "a calculated one from the Alexandria database"}, "ground_state": {"method": "r²SCAN+rVV10", "program": "dft", "energy_above_hull_meV_per_atom": 111, "magnetic_order": "none"}, "notes_on_the_results": {"notes": ["The unshifted direct gap is under 0.15 eV. The dipoles grow as one over that gap, and a shift doesn't shrink them, so the absorption near the edge can be far too high. So none of the figures in these notes is given as a value.", "Optical spectrum by independent particles, in the DFT code with r²SCAN+rVV10, without excitons, local fields, phonons or spin–orbit coupling. Every transition is moved up by 0.35 eV, which makes the least direct gap 0.41 eV, as in HSE06. That is also its band gap.", "The transition across r²SCAN+rVV10's least direct gap, at Γ, is allowed: its Kane energy 2|p|²/m is 18.89 eV, as a mean over polarisations. That is summed over the 3 transitions within about 0.03 eV of the lowest.", "Averaged over polarisations, absorption reaches 1 per μm (10⁴ cm⁻¹) at 0.51 eV, which is 0.10 eV above the band gap of 0.41 eV, and 10 per μm at 1.61 eV. At 589 nm (2.10 eV) it is 48 per μm.", "The polarisations' onsets lie close together: their spread, from where one reaches 1 per μm to where all do, is 0.04 eV.", "Up to 7 eV, the mean ε₂, smoothed by 0.1 eV, has peaks of 21 at 2.0 eV and 23 at 4.2 eV.", "With the ions held, the mean permittivity is 18.30 in the static limit, for a long-wave index of 4.28 and a birefringence of 0.053. At 589 nm the mean refractive index is 4.41 (4.46 across c and 4.31 along c), with a birefringence of 0.153. That photon's energy lies above the direct gap, so the index there is the real part of a complex one, and can change fast with the wavelength. The mean index doesn't rise from 656 nm to 486, where it is 5.38 and 4.01, so it has no Abbe number.", "Sunlight (AM1.5G) offers 66.9 mA/cm² above the band gap of 0.41 eV, of which a film 500 nm thick on a mirror, with no reflection at its front, absorbs 62.7. With only the radiative loss of a perfect absorber with that gap, the film's efficiency would be 9.3%.", "The shift exceeds the gap that it corrects, so the strength of the absorption near the edge is uncertain.", "The remaining notes are on the crystal's structure and ground state.", "In r²SCAN+rVV10, a gap as narrow as this crystal's is often half the real one, or less."], "on_the_method": {"known_error": "Our tests don't cover a spectrum that fails its checks."}}, "run_times": {"this_property": ["HSE06 single point with band energies, 2 runs (8 atoms, 75 k-points): 41 s (bands at 5 k-points) and 1.8 min (bands at 3 k-points) on 16 vCPUs.", "r²SCAN+rVV10 single point with independent-particle optics (8 atoms, 288 k-points, 144-point k-mesh for the optics, 94 bands, k·p interpolation between the k-points): 53 s on 4 vCPUs (AMD EPYC).", "r²SCAN+rVV10 single point with independent-particle optics (8 atoms, 288 k-points, 1 k-point for the optics, 11 empty bands): 42 s on 4 vCPUs (AMD EPYC).", "Together these used 47 vCPU-minutes."]}}